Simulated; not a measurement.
{"formula": "AgTaTe4", "space_group": "P-1", "property": "Bader charges", "method": {"name": "r²SCAN+rVV10, with Bader's analysis of the density", "program": "our DFT code", "known_error": "In our tests on over 100 crystals, our DFT code's and VASP's mean charges of an element differed by 0.01 e in the median, and by about 0.3 e at most, in perchlorates, where our DFT code's match a calculation with all the electrons."}, "notes": ["Sites are numbered by element in the order of the structure's list, and are given only where an element's atoms differ by 0.05 e or more.", "A Bader charge is not an oxidation state: in a salt it's usually smaller, and in an alloy it also counts how the atoms share the space.", "Our own script averages the atoms' charges, and gives any maximum of the density on a bond between two like atoms of a non-metal or metalloid to those atoms.", "Electrons between the atoms, as in an electride, count as an atom's unless the density has a maximum there.", "The values leave out spin–orbit coupling.", "The remaining notes are on the crystal's structure and ground state.", "r²SCAN+rVV10 puts Cu's and Ag's filled d levels too high, so such a compound's gap is typically 0.6 to 1.1 eV too narrow, and can close."], "values": {"mean_charges_e": {"Ag": 0.17, "Ta": 1.32, "Te": -0.37}, "charges_of_unlike_sites_e": {"Te1": -0.33, "Te2": -0.4, "Te3": -0.46, "Te4": -0.3}, "mean_basin_volumes_Å3": {"Ag": 21.3, "Ta": 14.9, "Te": 30.7}}, "structure": {"cell": {"a": 6.616, "b": 6.635, "c": 7.874, "alpha": 107.45, "beta": 104.59, "gamma": 90.51}, "sites": [["Ag", "2i", 0.2113, 0.3824, 0.0413], ["Ta", "2i", 0.2491, 0.0031, 0.4985], ["Te", "2i", 0.0418, 0.3799, 0.6422], ["Te", "2i", 0.0917, 0.9775, 0.7991], ["Te", "2i", 0.4032, 0.7937, 0.1861], ["Te", "2i", 0.4622, 0.283, 0.368]], "relaxed_in": "r²SCAN+rVV10", "starting_structure": "a calculated one from the Alexandria database"}, "ground_state": {"method": "r²SCAN+rVV10", "program": "our DFT code", "energy_above_hull_meV_per_atom": 40, "magnetic_order": "none"}, "run_times": {"this_property": ["Our DFT code, r²SCAN+rVV10 single point with Bader charges (12 atoms, 336 k-points): 46 s on 16 vCPUs (Intel Xeon)."]}}